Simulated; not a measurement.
{"material": "amorphous Hf₆₄La₂₅Zr₁₁ oxynitride with 34% N", "family": "amorphous high-κ oxides", "design": {"base": "Hf", "second": "La", "second_percent": 25, "third": "Zr", "third_percent": 11, "fourth": null, "fourth_percent": 0, "nitrogen": 34}, "nominal_atomic_percent": {"Hf": 24.59, "La": 9.61, "N": 20.94, "O": 40.64, "Zr": 4.23}, "method": "One cell of this glass, which learned potentials quenched from the melt and DFT then relaxed. One cell's values scatter about the glass's. Springs kept the hot anions from pairing. So fast a quench leaves more disorder than a real glass has, and the composition may really crystallise or unmix. VASP then calculated the cells in r²SCAN+rVV10 at one k-point, without spin. A cell counts as relaxed if no force is over 0.15 eV/Å. A learned potential proposes how the ions follow a strain or a field, and directions in which it slides are pinned. That can leave one cell's modulus a fifth too high. The moduli are Voigt's averages, an upper bound. Neighbours are counted within 1.32 times the cation's usual distance to its three nearest anions, and their means are over the cations. The mean bond length averages each kind of bond's median. The formation energy is from the elements' crystals and molecules, whose runs had their own cutoff and k-meshes, with no correction. The electrons' responses are plain r²SCAN's. The spectrum is of independent electrons on a finer mesh, with the empty bands raised by HSE06's shift. Tauc's line is fitted where α is 30,000 to 200,000 per cm, and no gap is given where it ends well below the cells' lowest transitions. The index is at 633 nm, from ε∞ in a finite field, with that spectrum's dispersion.", "check_against_measurements": {"summary": "Against measurements on dense films and bulk glasses of oxides and oxynitrides, this method's mean error, and its root-mean-square error in a change, were: density 1% low and 5% (45 cases); Young's modulus 18% low and 21% (29 cases); index 1% high and 3% (34 cases); dielectric constant κ 3% low and 37% (76 cases); Tauc gap 13% low and 23% (31 cases, and 1 with no value). Over amorphous materials of all sorts, they were 1% high and 2% for 50 bond lengths, and 1% high and 13% for 53 coordination numbers. No formation energy or thermal conductivity was compared.", "properties": {"density": {"bar": "met", "least_change_taken_as_resolved": "12%"}, "Young's modulus": {"bar": "missed, with an error in a change of 21% (23% among films), against a bar of 11% and 64% for predicting no change", "least_change_taken_as_resolved": "26%"}, "refractive index": {"bar": "missed, with an error in a change of 4.1% among films, against a bar of 3.5% and 19% for predicting no change", "least_change_taken_as_resolved": "7%"}, "dielectric constant κ": {"bar": "missed, with an error in a change of 37% (45% among films), against a bar of 15% and 90% for predicting no change", "least_change_taken_as_resolved": "57%"}, "Tauc gap": {"bar": "missed, with an error in a change of 23%, against a bar of 9% and 39% for predicting no change", "least_change_taken_as_resolved": "26%"}, "mean bond length": {"bar": "missed, with an error in a change of 2.7% among films, against a bar of 2% and 22% for predicting no change", "least_change_taken_as_resolved": "4%"}, "mean coordination number": {"bar": "missed, with an error in a change of 13% (15% among films), against a bar of 10% and 69% for predicting no change", "least_change_taken_as_resolved": "17%"}}}, "atoms_in_the_cell": {"Hf": 23, "La": 10, "N": 20, "O": 39, "Zr": 4}, "density_g_per_cm3": 7.942, "youngs_modulus_gpa": 119.334, "mean_coordination": 5.73, "mean_bond_length_angstrom": 2.213, "formation_energy_ev_per_atom": -3.001, "static_dielectric_constant": 19.718, "refractive_index": 2.277, "tauc_gap_ev": 3.746, "bulk_modulus_gpa": 112.803, "shear_modulus_gpa": 45.076, "electronic_dielectric_constant": 4.928, "hse06_gap_between_levels_at_gamma_ev": 3.715, "failures": [], "structure_from_the_learned_potential": {"cubic_cell_side_angstrom": 11.239, "positions_angstrom": {"Hf": [[6.205, 2.298, 10.317], [6.903, 10.723, 7.594], [3.952, 4.563, 0.46], [2.999, 3.185, 8.755], [1.611, 0.056, 8.834], [1.375, 2.735, 5.984], [0.385, 0.315, 1.186], [3.82, 10.534, 5.957], [1.115, 11.111, 4.15], [9.196, 4.109, 8.988], [5.896, 10.535, 2.862], [0.815, 9.243, 6.65], [8.671, 1.684, 0.795], [5.635, 5.73, 8.407], [8.292, 6.393, 2.935], [5.906, 8.074, 5.479], [9.469, 9.474, 1.859], [9.922, 6.596, 11.009], [7.196, 4.938, 0.238], [10.133, 0.982, 7.312], [7.868, 4.824, 6.124], [9.813, 9.776, 9.987], [3.011, 2.01, 3.256]], "La": [[3.947, 0.288, 0.423], [1.921, 8.111, 0.932], [9.117, 10.021, 4.97], [0.62, 4.066, 0.654], [10.902, 6.167, 5.34], [9.847, 2.656, 3.872], [3.317, 5.438, 5.705], [6.088, 3.325, 3.288], [8.516, 7.564, 7.878], [1.259, 6.137, 8.801]], "N": [[6.542, 6.343, 6.603], [8.351, 0.411, 6.577], [11.155, 11.021, 5.812], [9.54, 5.341, 7.234], [10.637, 2.131, 1.328], [5.324, 9.155, 1.441], [1.779, 1.784, 7.876], [7.076, 3.06, 5.402], [2.171, 0.286, 2.253], [7.898, 9.762, 9.192], [8.056, 3.21, 10.793], [10.722, 10.741, 2.929], [6.447, 5.737, 2.026], [2.571, 9.904, 7.712], [5.84, 7.535, 9.526], [10.98, 10.609, 8.535], [8.908, 5.068, 4.274], [2.483, 4.451, 10.284], [5.088, 9.798, 4.494], [10.718, 4.987, 10.058]], "O": [[2.434, 7.938, 10.034], [4.818, 10.032, 9.948], [10.208, 8.322, 6.262], [5.623, 3.378, 0.927], [6.619, 0.81, 0.265], [8.525, 8.374, 0.328], [9.004, 5.488, 1.24], [2.89, 3.33, 1.689], [7.481, 9.07, 6.356], [7.891, 10.365, 2.79], [1.278, 4.563, 4.908], [9.846, 2.282, 8.781], [7.171, 4.009, 8.037], [0.419, 6.527, 0.877], [10.668, 2.608, 6.117], [5.232, 0.58, 6.672], [1.766, 0.243, 10.808], [0.995, 2.084, 3.981], [4.581, 3.809, 7.572], [6.96, 7.76, 3.748], [8.022, 2.158, 2.585], [1.382, 7.215, 6.634], [5.05, 9.142, 7.092], [8.138, 5.916, 9.932], [4.167, 2.034, 10.039], [3.647, 6.355, 1.378], [9.696, 7.878, 3.063], [9.412, 11.096, 0.292], [11.188, 9.416, 0.512], [3.945, 3.397, 4.456], [5.502, 4.712, 10.197], [6.683, 1.326, 8.644], [2.797, 0.931, 5.157], [1.932, 4.327, 7.358], [4.868, 1.103, 2.729], [3.844, 6.515, 7.937], [10.373, 7.868, 9.464], [4.447, 6.993, 4.344], [2.056, 9.518, 5.01]], "Zr": [[5.203, 7.277, 2.48], [6.51, 9.026, 10.653], [3.984, 8.507, 8.794], [6.068, 2.454, 6.982]]}}, "structure_relaxed_by_dft": {"cubic_cell_side_angstrom": 11.225, "positions_angstrom": {"Hf": [[6.201, 2.349, 10.248], [6.874, 10.694, 7.581], [3.969, 4.615, 0.482], [2.994, 3.185, 8.759], [1.654, 0.016, 8.844], [1.351, 2.715, 6.014], [0.389, 0.308, 1.182], [3.796, 10.503, 5.925], [1.111, 11.104, 4.141], [9.2, 4.087, 9.001], [5.902, 10.556, 2.88], [0.794, 9.236, 6.651], [8.649, 1.685, 0.777], [5.633, 5.706, 8.381], [8.256, 6.415, 2.939], [5.901, 8.036, 5.491], [9.456, 9.455, 1.845], [9.917, 6.599, 11.011], [7.186, 4.961, 0.234], [10.103, 0.945, 7.313], [7.897, 4.777, 6.128], [9.819, 9.77, 9.963], [2.999, 2.041, 3.276]], "La": [[3.985, 0.302, 0.442], [1.934, 8.17, 0.876], [9.073, 9.965, 4.956], [0.645, 4.086, 0.704], [10.886, 6.185, 5.323], [9.812, 2.658, 3.878], [3.304, 5.407, 5.71], [6.073, 3.356, 3.28], [8.495, 7.538, 7.899], [1.233, 6.132, 8.788]], "N": [[6.571, 6.301, 6.582], [8.322, 0.397, 6.563], [11.113, 10.994, 5.784], [9.557, 5.329, 7.229], [10.625, 2.139, 1.33], [5.323, 9.215, 1.424], [1.773, 1.761, 7.897], [7.101, 3.021, 5.377], [2.17, 0.342, 2.255], [7.899, 9.766, 9.189], [8.053, 3.234, 10.778], [10.735, 10.694, 2.9], [6.397, 5.803, 2.002], [2.583, 9.88, 7.669], [5.868, 7.504, 9.481], [11.014, 10.558, 8.493], [8.869, 5.064, 4.267], [2.501, 4.465, 10.291], [5.051, 9.728, 4.444], [10.718, 4.971, 10.073]], "O": [[2.411, 7.953, 9.955], [4.807, 10.0, 9.914], [10.186, 8.304, 6.262], [5.642, 3.413, 0.918], [6.607, 0.859, 0.233], [8.515, 8.348, 0.314], [8.969, 5.507, 1.25], [2.917, 3.405, 1.735], [7.464, 9.033, 6.381], [7.894, 10.362, 2.775], [1.241, 4.543, 4.908], [9.81, 2.232, 8.807], [7.156, 3.966, 8.035], [0.417, 6.539, 0.89], [10.631, 2.573, 6.134], [5.232, 0.555, 6.609], [1.79, 0.067, 10.825], [0.988, 2.082, 4.004], [4.565, 3.8, 7.56], [6.962, 7.788, 3.764], [7.998, 2.172, 2.568], [1.378, 7.209, 6.62], [5.042, 9.142, 7.052], [8.155, 5.904, 9.901], [4.155, 2.029, 10.034], [3.624, 6.418, 1.384], [9.681, 7.869, 3.084], [9.418, 11.09, 0.282], [11.136, 9.383, 0.492], [3.983, 3.382, 4.503], [5.505, 4.697, 10.168], [6.631, 1.305, 8.611], [2.783, 0.94, 5.169], [1.913, 4.297, 7.365], [4.851, 1.123, 2.745], [3.855, 6.508, 7.905], [10.379, 7.851, 9.446], [4.465, 6.922, 4.383], [2.046, 9.508, 5.001]], "Zr": [[5.162, 7.345, 2.506], [6.498, 9.017, 10.633], [3.983, 8.49, 8.742], [6.035, 2.426, 6.925]]}}, "run_times": ["melt and quench on the learned potential PET-MAD-S 1.6 (with VASP's single points, to correct its pressure), 6 runs (96 to 104 atoms): 5,338 to 5,751 s each on 4 vCPUs (AMD EPYC).", "r²SCAN+rVV10 relaxation in VASP, 6 runs (96 to 104 atoms): 574 to 2,269 s each on 16 vCPUs (AMD EPYC, Intel Xeon).", "r²SCAN response to a field in VASP, 4 runs (96 to 104 atoms): 2,860 to 5,874 s each on 16 vCPUs (AMD EPYC).", "r²SCAN+rVV10 force constants in VASP, 4 runs (96 to 104 atoms): 725 to 1,148 s each on 16 vCPUs (AMD EPYC, Intel Xeon).", "r²SCAN+rVV10 elastic constants in VASP, 6 runs (96 to 104 atoms): 2,199 to 5,949 s each on 16 vCPUs (AMD EPYC, Intel Xeon).", "HSE06 levels in VASP, 4 runs (96 to 104 atoms): 369 to 770 s each on 16 vCPUs (AMD EPYC).", "r²SCAN optical spectrum in VASP, 4 runs (96 to 104 atoms): 1,157 to 1,873 s each on 16 vCPUs (AMD EPYC)."]}